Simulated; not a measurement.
{"formula": "Mg4MnTa3N8", "space_group": "R-3m", "property": "band gap", "method": {"name": "HSE06, without phonons or spin–orbit coupling", "program": "dft", "known_error": "In our tests HSE06 left no gap in two magnets that are measured to have one of about 1 eV or more."}, "notes": ["The calculation keeps the crystal's symmetry, so it could miss a gap that needs orbitals or charges to order, or atoms to pair.", "The remaining notes are on the crystal's structure and ground state.", "r²SCAN can give a metal moments that are too large, or that the real one lacks, and can choose the wrong order."], "caution": "The crystal's structure or ground state is in some doubt; see the notes after the results.", "values": {"band_gap_eV": 0.0}, "structure": {"cell": {"a": 6.154, "c": 15.214}, "sites": [["Mg", "3a", 0, 0, 0], ["Mg", "9e", 0.5, 0, 0], ["Mn", "3b", 0, 0, 0.5], ["Ta", "9d", 0.5, 0, 0.5], ["N", "6c", 0, 0, 0.2464], ["N", "18h", 0.1613, 0.8387, 0.0877]], "relaxed_in": "r²SCAN", "starting_structure": "a calculated one from the Alexandria database"}, "ground_state": {"method": "r²SCAN", "program": "dft", "energy_above_hull_meV_per_atom": 64, "band_gap_eV": 0.0, "band_gap_with_spin_orbit_eV": 0.0, "magnetic_order": "ferromagnetic", "kind_of_order_is_decided_in_this_method": false}, "notes_on_the_results": {"notes": ["Neither spin has a gap at the Fermi level in HSE06.", "The remaining notes are on the crystal's structure and ground state.", "The magnetic order is undecided, since the lowest states are too close to rank with confidence.", "Without a U, r²SCAN may turn an insulating nitride with moments into a metal: in our tests HSE06 opened a gap of over 0.3 eV in 12 of 40 such metals."]}, "run_times": {"this_property": ["HSE06 single point with band energies, 2 runs (16 atoms, 108 k-points, bands at 5 k-points, spin-polarised): 68 s to 2.4 min each on 16 vCPUs.", "PBEsol+U single point, 2 runs (16 atoms, 16 k-points, spin-polarised): 5 s each on 4 vCPUs (AMD EPYC).", "PBEsol+U search for the lowest filling of the orbitals (16 atoms, 16 k-points, spin-polarised, light settings): 27 s on 4 vCPUs (AMD EPYC).", "Together these used 58 vCPU-minutes."]}}